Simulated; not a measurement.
{"formula": "VMn2As4", "space_group": "C2/m", "property": "orbital make-up of the electronic states", "method": {"name": "r²SCAN, with Löwdin's projections of the states", "program": "our DFT code", "known_error": "In our tests on 61 crystals, our DFT code and VASP agreed within 0.05 eV on a centre and 1 point on a share nine times in ten, but another choice of orbitals often changes a share by 10 to 60% of itself, and typically moves a centre by 0.1 eV, or by 0.3 for an early metal's d and 0.7 for a metal's p."}, "notes": ["Our DFT code projects the states on free atoms' orbitals, made orthogonal by Löwdin's method, and our own script averages over energy, so counts and shares are approximate.", "A shell's centre is the mean energy of the middle 80% of its filled states, over all its element's atoms, and its marks are the means around their 10% and 90% points. Its count includes its share of the bonds, so a formally empty shell has one too.", "Energies are from the Fermi level, and states are counted down to −12 eV, or −17 for V 3d, As 4s and As 4p. A shell may have gaps between its marks, so its centre is a mean and needn't be a level. Weight in a distant band can pull a mark far out, and the centre too.", "Densities of states are of both spins, and are converged to about 5%, except beside narrow peaks and in dips. Those at the Fermi level are averaged over about 0.1 eV, so beside a steep edge they take in its tail.", "The rest of the states lies in shells that aren't named, such as most elements' outer s, or in no orbital, as between the atoms. Most metals' empty p shells aren't projected on, so their neighbours' counts and shares take in part of that weight.", "The remaining notes are on the crystal's structure and ground state.", "r²SCAN can give a metal moments that are too large, or that the real one lacks, and can choose the wrong order."], "caution": "The crystal's structure or ground state is in some doubt; see the notes after the results.", "values": {"filled_shells": {"V 3d": {"electrons_per_atom": 3.9, "centre_eV": -1.93, "lower_mark_eV": -5.1, "upper_mark_eV": -0.4}, "Mn 3d": {"electrons_per_atom": 5.7, "centre_eV": -2.94, "lower_mark_eV": -4.7, "upper_mark_eV": -1.1}, "As 4s": {"electrons_per_atom": 1.7, "centre_eV": -11.1, "lower_mark_eV": -12.4, "upper_mark_eV": -7.6}, "As 4p": {"electrons_per_atom": 3.7, "centre_eV": -3.23, "lower_mark_eV": -5.5, "upper_mark_eV": -1.0}}, "states_at_the_fermi_level_per_eV_per_atom": 0.28, "mean_states_per_eV_per_atom_in_ranges_from_the_fermi_level": {"−1.5 to 0 eV": 0.57, "−0.3 to 0 eV": 0.36, "0 to 0.3 eV": 0.25, "0 to 1.5 eV": 0.56}, "shares_at_the_fermi_level_percent": {"As 4p": 44, "Mn 3d": 26, "V 3d": 23, "As 4s": 3, "the rest": 4}, "states_at_the_fermi_level_per_eV_per_atom_of_its_element": {"V 3d": 0.45, "Mn 3d": 0.25, "As 4s": 0.013, "As 4p": 0.21}}, "structure": {"cell": {"a": 12.738, "b": 3.463, "c": 6.214, "beta": 114.47}, "sites": [["V", "2a", 0, 0, 0], ["Mn", "4i", 0.2495, 0, 0.2821], ["As", "4i", 0.148, 0, 0.8327], ["As", "4i", 0.3902, 0, 0.697]], "relaxed_in": "r²SCAN", "starting_structure": "a calculated one from the Alexandria database"}, "ground_state": {"method": "r²SCAN", "program": "our DFT code", "energy_above_hull_meV_per_atom": 60, "magnetic_order": "antiferromagnetic", "kind_of_order_is_decided_in_this_method": false}, "notes_on_the_results": {"notes": ["Within 1.5 eV of the Fermi level the density of states, per eV and atom and averaged over about 0.1 eV, is highest (1.01) at +1.40 eV. Within 1.5 eV of the Fermi level it is lowest (0.20) at +0.40 eV.", "The remaining notes are on the crystal's structure and ground state.", "The magnetic order is undecided, since the lowest states are too close to rank with confidence."]}, "run_times": {"this_property": ["Our DFT code, r²SCAN single point with density of states (14 atoms, 11×11×11 k-mesh, 20×20×20 k-mesh for the density of states, spin-polarised): 7.1 min on 16 vCPUs (Intel Xeon)."]}}